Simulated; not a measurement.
{"formula": "Ga2SiS", "space_group": "I-42d", "property": "self-trapping of a carrier as a small polaron", "of": {"carrier": "electron"}, "method": {"name": "r²SCAN supercell at one k-point, searched from several distortions in PBEsol, with the carrier's self-interaction avoided by taking its energy from an orbital of the distorted, neutral cell and its forces from a run with a twentieth of it", "program": "VASP 6.6.1, with our DFT code for the permittivities", "known_error": "In 34 cases in oxides and halides, of which only three were free holes, it agreed with measurement on whether a carrier traps itself."}, "notes": ["A starting distortion around a single atom was calculated for Ga, and for no other element.", "The remaining notes are on the crystal's structure and ground state.", "The gap in r²SCAN is typically 20 to 30% too narrow, by our tests."], "structure": {"cell": {"a": 5.536, "c": 11.236}, "sites": [["Ga", "8d", 0.2392, 0.25, 0.125], ["Si", "4a", 0, 0, 0], ["S", "4b", 0, 0, 0.5]], "relaxed_in": "r²SCAN", "starting_structure": "a calculated one from the Alexandria database"}, "values": {"trapping_energy_eV": 0.0}, "ground_state": {"method": "r²SCAN", "program": "our DFT code", "energy_above_hull_meV_per_atom": 51, "magnetic_order": "none"}, "notes_on_the_results": {"notes": ["The supercell has 48 atoms, and its images lie 10.4 Å apart. In that cell, at one mean-value k-point, away from Γ, VASP relaxed two starting distortions with PBEsol, in which none bound the electron, and then the likeliest of them with r²SCAN. In r²SCAN, at that k-point, the undistorted cell's lowest empty orbital is 67% on Ga, 19% on S and 14% on Si, counting only what lies within spheres about the atoms, which would miss much of it if it is s-like.", "No self-trapped electron was found. From the likeliest starting structure it spread too far to count as localised in both functionals, even when the forces that it exerts on the atoms were artificially increased. So the trapping energy is given as 0. A large polaron, wider than the cell, isn't ruled out."]}, "run_times": {"this_property": ["Our DFT code, r²SCAN single point (8 atoms, 75 k-points): 6 s on 4 vCPUs (AMD EPYC).", "Our DFT code, r²SCAN DFPT Γ-point phonons, permittivity and Born charges with their ground state (8 atoms, 5×5×5 k-mesh, 9×9×9 k-mesh for the density and further k-points of its own for the field's response): 46 s on 16 vCPUs (AMD EPYC)."]}}